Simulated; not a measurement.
{"formula": "La2NH3", "space_group": "C2/m", "property": "spin–orbit splittings at the band edges", "method": {"name": "r²SCAN with spin–orbit coupling", "program": "dft", "known_error": "In our tests on 11 semiconductors with no atom heavier than tellurium, r²SCAN's split-off energies were typically 5% under the measured ones (in Carrier and Wei, arXiv:cond-mat/0403409), while its gaps are usually too narrow, and its spin splittings have had only one test against measurement (Sakano et al., arXiv:1205.3005)."}, "notes": ["The bands, and so the gap, were made self-consistent with spin–orbit coupling, with no atom moved.", "The crystal has an inversion, which with time reversal keeps every level twofold, so no band's spins are split.", "Coordinates of k are in the reciprocal axes of the conventional cell.", "The remaining notes are on the crystal's structure and ground state.", "The gap in r²SCAN is typically 20 to 30% too narrow, by our tests."], "caution": "The crystal's structure or ground state is in some doubt; see the notes after the results.", "values": {"r²SCAN_gap_without_the_coupling_eV": 1.83, "r²SCAN_gap_with_the_coupling_eV": 1.82, "valence_top_at": "near k = (0.09, 0.47, 0.02)", "conduction_bottom_at": "near k = (0.5, 0, −0.04)", "valence_spin_splitting_meV": 0, "valence_spin_splitting_coefficient_α_eV_Å": 0, "conduction_spin_splitting_meV": 0, "conduction_spin_splitting_coefficient_α_eV_Å": 0}, "structure": {"cell": {"a": 13.685, "b": 4.052, "c": 7.13, "beta": 99.89}, "sites": [["La", "4i", 0.1095, 0, 0.3878], ["La", "4i", 0.3775, 0, 0.1405], ["N", "4i", 0.0665, 0, 0.6967], ["H", "4i", 0.1954, 0, 0.0868], ["H", "4i", 0.3128, 0, 0.4558], ["H", "4i", 0.4343, 0, 0.8212]], "relaxed_in": "r²SCAN", "starting_structure": "a guess, made by putting other elements into another crystal's structure, and relaxing or resizing it with learned potentials"}, "ground_state": {"method": "r²SCAN", "program": "dft", "energy_above_hull_meV_per_atom": 0, "magnetic_order": "none"}, "notes_on_the_results": {"notes": ["Without the coupling, neither edge is a threefold level that lies clear of the other bands, so no split-off energy is given.", "The remaining notes are on the crystal's structure and ground state.", "Learned potentials relaxed some other structures of this formula and put them higher, and DFT didn't calculate them, so one may still be lower."]}, "run_times": {"this_property": ["r²SCAN+SOC single point with band energies (12 atoms, 60 k-points, with a search for the band edges over many further k-points): 7 s on 16 vCPUs (AMD EPYC)."]}}